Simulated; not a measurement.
{"formula": "Ca2(SO4)2·H2O", "space_group": "C2", "property": "band gap", "method": {"name": "HSE06, without phonons or spin–orbit coupling, but for the values that name the coupling", "program": "dft"}, "structure": {"cell": {"a": 17.47, "b": 6.92, "c": 12.016, "beta": 133.64}, "sites": [["Ca", "2a", 0, 0, 0], ["Ca", "2b", 0, 0.4935, 0.5], ["Ca", "4c", 0.1644, 0.2912, 0.4004], ["Ca", "4c", 0.1621, 0.8376, 0.8789], ["H", "4c", -0.0288, 0.5743, 0.0275], ["H", "4c", 0.2355, 0.1238, 0.7878], ["H", "4c", 0.1748, 0.9837, 0.6493], ["S", "4c", 0.0796, 0.3297, 0.8545], ["S", "4c", 0.0863, 0.8093, 0.3626], ["S", "4c", 0.2472, 0.4948, 0.7479], ["O", "2a", 0, 0.6581, 0], ["O", "4c", 0.0113, 0.3249, 0.6852], ["O", "4c", 0.0127, 0.8901, 0.2056], ["O", "4c", 0.0089, 0.2838, 0.879], ["O", "4c", 0.0219, 0.7547, 0.3952], ["O", "4c", 0.128, 0.5205, 0.9201], ["O", "4c", 0.1658, 0.9596, 0.4747], ["O", "4c", 0.1653, 0.1855, 0.9304], ["O", "4c", 0.1477, 0.6448, 0.38], ["O", "4c", 0.1916, 1.0094, 0.7432], ["O", "4c", 0.1791, 0.1191, 0.2421], ["O", "4c", 0.1704, 0.6108, 0.7341], ["O", "4c", 0.1835, 0.372, 0.6084], ["O", "4c", 0.1876, 0.873, 0.1123]], "relaxed_in": "r²SCAN", "starting_structure": "a measured one from the Crystallography Open Database"}, "values": {"band_gap_eV": 7.86, "gap_type": "direct", "valence_top_at": "Γ", "conduction_bottom_at": "Γ", "least_direct_gap_eV": 7.86, "band_gap_with_spin_orbit_eV": 7.86}, "ground_state": {"method": "r²SCAN", "program": "dft", "energy_above_hull_meV_per_atom": 9, "band_gap_eV": 6.67, "magnetic_order": "none"}, "notes_on_the_results": {"notes": ["Spin–orbit coupling doesn't change the gap in r²SCAN on this structure, and so is taken not to change HSE06's."], "on_the_method": {"known_error": "In our tests on 19 crystals other than halides to which it gave over 6 eV, HSE06 missed the measured gap, mostly an edge of absorption, by 0.65 eV on average, and was usually too narrow."}}, "run_times": {"this_property": ["HSE06 single point with band energies (45 atoms, 16 k-points, bands at 4 k-points): 80 s on 16 vCPUs (Intel Xeon).", "r²SCAN+SOC single point with band energies (45 atoms, 24 k-points, with a search for the band edges over many further k-points): 2.4 min on 16 vCPUs (AMD EPYC).", "Together these used 59 vCPU-minutes.", "Of these, the runs added for a study of the band edges with spin–orbit coupling (methods run: r²SCAN+SOC) used 38 vCPU-minutes.", "A calculation may also rest on runs that weren't added for it."]}}